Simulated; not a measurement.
{"formula": "SrSnF6", "space_group": "Fm-3m", "property": "lattice thermal conductivity", "of": {"temperature_K": 300}, "method": {"name": "the phonons' Boltzmann equation by relaxation times, with three-phonon and isotope scattering, and wave-like tunnelling between branches, on forces from r²SCAN", "program": "The DFT code and phono3py 4.13, with our own scripts for the force constants", "known_error": "In our tests near 300 K, some in PBEsol, crystals that were too anharmonic for this method or had imaginary modes came out at 0.3 to 4 times the measured value."}, "notes": ["The crystal is taken as perfectly ordered, and any mixing of its elements on one kind of site, as in a solid solution, would usually lower the conductivity, and greatly if their masses differ widely.", "The values leave out spin–orbit coupling.", "The remaining notes are on the crystal's structure and ground state.", "The gap of a halide in r²SCAN is typically 25 to 35% too narrow, by our tests."], "caution": "Some of these results are doubtful; see the notes after them.", "structure": {"cell": {"a": 8.756}, "sites": [["Sr", "4a", 0, 0, 0], ["Sn", "4b", 0.5, 0.5, 0.5], ["F", "24e", 0.275, 0, 0]], "relaxed_in": "r²SCAN", "starting_structure": "a calculated one, made by putting other elements into a structure from the Materials Project or the Crystallography Open Database and relaxing it with the learned potential PET-OMat"}, "values": {"conductivity_W_per_m_K": null}, "ground_state": {"method": "r²SCAN", "program": "dft", "energy_above_hull_meV_per_atom": 16, "magnetic_order": "none"}, "notes_on_the_results": {"notes": ["The conductivity isn't settled, since the fitted force constants give imaginary phonons, among them one of 15i cm⁻¹ at Γ, with 100% of its kinetic energy on F, so the crystal may be unstable at 0 K in this method, though the error from the fit or the k-points can be as large in a soft mode.", "With the imaginary modes simply left out, phono3py gives 0.75 W/(m K) at 300 K, as a mean over directions. That is by relaxation times and tunnelling, and without four-phonon scattering. It may be far off, and counts as no value. In our test in DFT, five real crystals with modes of up to 110i cm⁻¹ came out at 0.3 to 1.9 times their measured conductivities.", "Its harmonic spectrum, by frozen waves, leaves it unsettled whether any mode is imaginary. The lowest came out at 13i cm⁻¹ at Γ.", "The remaining notes are on the crystal's structure and ground state.", "The crystal lies 16 meV per atom above another structure of this formula, one from our own calculations in space group P4_2/m."]}, "run_times": {"this_property": ["Drawing of randomly displaced supercells: 1 s on 4 vCPUs (AMD EPYC).", "r²SCAN single point, 64 runs: from 7 s (32 atoms, 4 k-points) to 35 s (40 atoms, 2×2×2 k-mesh) on 4 vCPUs (AMD EPYC), summing to 18 min.", "r²SCAN single point, 2 runs (40 atoms, 12 k-points): 11 to 12 s each on 16 vCPUs (AMD EPYC).", "r²SCAN DFPT permittivity and Born charges with their ground state (8 atoms, 4×4×4 k-mesh, further k-points of its own for the field's response): 17 s on 4 vCPUs (AMD EPYC).", "phono3py, harmonic phonons, after a fit of force constants to given forces (8 atoms, 1,331 q-points): 6 s on 16 vCPUs (Intel Xeon).", "phono3py, phonon Boltzmann transport by relaxation times with three-phonon scattering, after a fit of force constants to given forces (8 atoms, 1,331 q-points): 23 s on 16 vCPUs (Intel Xeon).", "Together these used 86 vCPU-minutes."]}}